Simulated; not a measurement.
{"formula": "MgWF6", "space_group": "R-3", "property": "infrared spectrum", "method": {"name": "r²SCAN+U (U = 3 eV on W), from the harmonic vibrations at Γ and the Born charges, with those charges from Berry phases, and with the electronic permittivity in HSE06", "program": "dft", "known_error": "In our tests of r²SCAN on 200 measured infrared and Raman lines of 41 crystals, half of the frequencies were within 1.6% and nine in ten within 7%, soft ones worst, but no intensity was compared with a measurement; none of those tests was on a magnet."}, "notes": ["In our tests HSE06's electronic permittivity was 5% below the measured one in MnO, and 7 to 25% below PBEsol+U's in four oxides.", "By symmetry, the optical modes are 3Ag + 3Eg, seen in Raman spectra alone; and 4Au + 4Eu, seen in infrared spectra alone.", "Only a few kinds of bond are examined in naming a mode's motion, so it may also stretch others.", "The lines are at their harmonic, transverse frequencies. Stability away from Γ wasn't calculated. Intensities are areas, averaged over directions and for a mole of the formula as it's written. A relative one has the largest as 100, and is null where symmetry forbids the line. Brackets give the direction of the field that is absorbed. Only the main shares of the kinetic energy are given.", "The values leave out spin–orbit coupling.", "The remaining notes are on the crystal's structure and ground state.", "The gap in r²SCAN+U may be too narrow, but a U on Mo or W can also open a gap in a crystal that is really a metal.", "The magnetic orders were compared without spin–orbit coupling, which is strong on W, and can change which is lowest.", "r²SCAN+U can choose the wrong magnetic order, or give one to a crystal that really has none."], "caution": "The crystal's structure or ground state is in some doubt; see the notes after the results.", "structure": {"cell": {"a": 5.142, "c": 14.021}, "sites": [["Mg", "3a", 0, 0, 0], ["W", "3b", 0, 0, 0.5], ["F", "18f", 0.003, 0.3874, 0.2512]], "relaxed_in": "r²SCAN+U (U = 3 eV on W)", "starting_structure": "a calculated one from the Materials Project"}, "values": {"infrared_active_lines": 8, "strongest_line_cm-1": 530, "its_intensity_km_per_mol": 1035, "total_intensity_km_per_mol": 2417, "highest_polar_longitudinal_frequency_cm-1": 665, "lines": [{"frequency_cm-1": 103, "symmetry": "Eg", "relative_intensity": null, "raman_active": true, "kinetic_energy": "F 100%"}, {"frequency_cm-1": 153, "symmetry": "Eu (⊥ c)", "relative_intensity": 9, "raman_active": false, "kinetic_energy": "F 93%"}, {"frequency_cm-1": 189, "symmetry": "Ag", "relative_intensity": null, "raman_active": true, "kinetic_energy": "F 100%"}, {"frequency_cm-1": 203, "symmetry": "Eg", "relative_intensity": null, "raman_active": true, "kinetic_energy": "F 100%"}, {"frequency_cm-1": 206, "symmetry": "Au (∥ c)", "relative_intensity": 4, "raman_active": false, "kinetic_energy": "F 80%, W 19%"}, {"frequency_cm-1": 233, "symmetry": "Eu (⊥ c)", "relative_intensity": 12, "raman_active": false, "kinetic_energy": "F 63%, Mg 18%, W 18%"}, {"frequency_cm-1": 235, "symmetry": "Au (∥ c)", "relative_intensity": 12, "raman_active": false, "kinetic_energy": "F 83%"}, {"frequency_cm-1": 255, "symmetry": "Ag", "relative_intensity": null, "raman_active": true, "kinetic_energy": "F 100%"}, {"frequency_cm-1": 373, "symmetry": "Eu (⊥ c)", "relative_intensity": 30, "raman_active": false, "kinetic_energy": "Mg 71%, F 20%", "motion": "stretches Mg–F"}, {"frequency_cm-1": 385, "symmetry": "Au (∥ c)", "relative_intensity": 10, "raman_active": false, "kinetic_energy": "Mg 75%, F 15%", "motion": "stretches Mg–F"}, {"frequency_cm-1": 386, "symmetry": "Eg", "relative_intensity": null, "raman_active": true, "kinetic_energy": "F 100%", "motion": "stretches W–F"}, {"frequency_cm-1": 530, "symmetry": "Eu (⊥ c)", "relative_intensity": 100, "raman_active": false, "kinetic_energy": "F 88%", "motion": "stretches W–F"}, {"frequency_cm-1": 538, "symmetry": "Au (∥ c)", "relative_intensity": 57, "raman_active": false, "kinetic_energy": "F 86%", "motion": "stretches W–F"}, {"frequency_cm-1": 656, "symmetry": "Ag", "relative_intensity": null, "raman_active": true, "kinetic_energy": "F 100%", "motion": "stretches W–F"}]}, "ground_state": {"method": "r²SCAN+U", "program": "dft", "energy_above_hull_meV_per_atom": 0, "magnetic_order": "ferromagnetic", "kind_of_order_is_decided_in_this_method": false}, "notes_on_the_results": {"notes": ["The Born charges, as means over directions and each element's atoms, are 2.34 for Mg, 4.13 for W and −1.08 for F. A line's dipole needn't follow from the mean Born charges, since their principal values run from −2.02 to −0.58 for F.", "The remaining notes are on the crystal's structure and ground state.", "The magnetic order is undecided, since the lowest states are too close to rank with confidence."]}, "run_times": {"this_property": ["r²SCAN+U finite-difference Γ-point phonons with their ground state (8 atoms, 162 k-points, spin-polarised): 68 s on 16 vCPUs (AMD EPYC).", "r²SCAN+U single point with Berry-phase polarisation (8 atoms, 6×6×6 k-mesh, spin-polarised): 11 s on 4 vCPUs (AMD EPYC).", "r²SCAN+U single point with Berry-phase polarisation, 8 runs (8 atoms, 6×6×6 k-mesh, spin-polarised): 13 to 17 s each on 16 vCPUs (AMD EPYC), summing to 2.1 min.", "HSE06 single point (8 atoms, 50 k-points, spin-polarised): 39 s on 16 vCPUs (AMD EPYC).", "HSE06 DFPT permittivity and Born charges with their ground state (8 atoms, 50 k-points, further k-points of its own for the field's response, spin-polarised): 77 s on 16 vCPUs (AMD EPYC).", "Together these used 83 vCPU-minutes."]}}